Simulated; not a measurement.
{"formula": "Ga8BiAs7", "space_group": "F-43m", "property": "a calculation that gave no result", "of": {"calculation": "a search for hops in a learned potential", "settings": {"ion": "As", "by": "interstitial"}}, "method": {"name": "a search for hops in a learned potential, for the crystal as relaxed in r²SCAN", "program": "UPET 0.3.1, and the DFT code"}, "notes": ["The remaining notes are on the crystal's structure and ground state.", "Without spin–orbit coupling, the gap in r²SCAN of a compound of Pb, Bi or Po can be far wider than the real one, as it is in PbTe and Bi₂Te₃.", "With spin–orbit coupling a gap in r²SCAN is usually too narrow, so it needn't be nearer the real one than the gap without."], "structure": {"cell": {"a": 11.507}, "sites": [["Ga", "16e", 0.1312, 0.1312, 0.1312], ["Ga", "16e", 0.6246, 0.6246, 0.6246], ["Bi", "4a", 0, 0, 0], ["As", "4b", 0.5, 0.5, 0.5], ["As", "24g", 0.0001, 0.25, 0.25]], "relaxed_in": "r²SCAN", "starting_structure": "an ordered model of a disordered alloy, made by putting other elements into a structure from the Materials Project or the Crystallography Open Database and relaxing it with the learned potential PET-OMat"}, "ground_state": {"method": "r²SCAN", "program": "dft", "energy_above_hull_meV_per_atom": 37, "magnetic_order": "none"}, "notes_on_the_results": {"notes": ["No barrier is given for interstitial As, since the search in the learned potential failed to reach the saddle of a hop that may decide the barrier, and a second search, in PET-OMat, gave no sound path either. So DFT had no sound path to calculate. The search ran in the learned potential PET-MAD, in a supercell of 64 atoms that repeats every 11.5 Å, with the crystal's lattice held. The interstitial and its saddles were then relaxed again in a cell of 256 atoms (19.9 Å), whose energies are given. The potential has no notion of charge. The interstitial can rest in several forms. Form A is a pair of As atoms 2.34 Å apart that share one As2 site. Form B, which is 0.16 eV higher, is a pair of As atoms 2.38 Å apart that share one As1 site. Form C, which is 0.16 eV higher, is a pair of As atoms 2.37 Å apart that share one As2 site. Form D, which is 0.13 eV higher, is at (0.03, 0.09, 0.22), with 1 Ga at 2.30 Å and 1 As at 2.34 Å. Energies are counted from the interstitial's lowest form. The interstitial's lowest hops are one from form A to form A, of 1.62 Å along ⟨110⟩, with its saddle at 0.20 eV; one from form A to form A, of 1.76 Å along ⟨110⟩, at 0.21 eV; one from form A to form A, in which 3 atoms move together, by 1.49, 1.16 and 1.16 Å, at 0.36 eV; one from form A to form C, of 2.00 Å, at 0.38 eV; one from form B to form B, of 1.86 Å along ⟨110⟩, at 0.49 eV. Of 34 candidate hops, 19 were followed to a saddle, and 6 of those proved to be several hops in a row. As the potential relaxes them, without DFT, the hops that it followed to a saddle cross the crystal in all three directions at 0.52 eV, which is at best an upper limit. That figure doesn't count as a value. Halfway along, and roughly relaxed by the potential in the smaller cell, one hop whose saddle wasn't reached lies at 0.34 eV. The search broke down there, so that is no result. Its band had its highest image at 19.47 eV when given up, which is no result either. The search was then repeated with PET-OMat as the potential. As the potential relaxes them, without DFT, the hops that it followed to a saddle cross the crystal in all three directions at 0.51 eV, which is at best an upper limit. That figure doesn't count as a value. Halfway along, and roughly relaxed by the potential in the smaller cell, 2 hops whose saddles weren't reached lie at 0.26 eV and 0.27 eV. The search broke down there, so that is no result. Their bands had their highest images at 3.10 eV and 11.46 eV when given up, which is no result either. Every barrier, place, length and energy here, but the perfect crystal's, comes from structures that the learned potential relaxed and DFT didn't. Fixed settings of the search for hops, unless a run says otherwise: BFGS relaxes the defect's forms to 0.015 eV/Å or for 150 steps, whichever comes first. A band starts with 5 to 9 images between its ends, and has springs of 1 eV/Å² and the improved tangent. FIRE moves it to 0.3 eV/Å or for 25 steps, and then, with its top image climbing and looser limits for the others, to 0.04 eV/Å or for 80 steps. A band that passes a resting place is split there. A top image that hasn't settled is then moved on its own, by BFGS. A hop is given up if its ends relax to other places, if over 0.12 eV/Å is left on its top image, or if an atom jumps over 2.2 Å between images. In a larger cell BFGS relaxes each form and saddle to 0.01 eV/Å or for 110 steps, with a saddle kept from moving along its band. Any band still running 120 minutes into the search is stopped, and so is any relaxation at 180 minutes. Within one search, any second potential only recalculates the energies, with no atom moved, and its figures aren't given here."]}, "run_times": {"this_calculation": ["The learned potential PET-MAD, relaxations and nudged elastic bands for an interstitial's hops (65 atoms, at least 19 paths, minima and saddles relaxed again with 257 atoms): 52 min on 16 vCPUs (Intel Xeon).", "The learned potential PET-OMat, relaxations and nudged elastic bands for an interstitial's hops (65 atoms, at least 15 paths, minima and saddles relaxed again with 257 atoms): 24 min on 16 vCPUs (Intel Xeon).", "Together these used 20 vCPU-hours."]}}